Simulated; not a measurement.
{"formula": "Cs3CuZn2F9", "space_group": "C2/m", "property": "magnetic ground state among collinear orders", "method": {"name": "r²SCAN+U (U = 3 eV on Cu)", "program": "dft", "known_error": "It can choose the wrong order, or give one to a crystal that really has none, and on three antiferromagnets of divalent Cu in our tests, r²SCAN with a U made the strongest coupling 1.3 to 1.9 times the measured one. Its competing phases and elements may have used any of our builds. Put on one zero, their energies agreed within 0.13 meV per atom in nine of ten, but about one magnetic run in fifty ended in another state."}, "notes": ["The moments are spins alone, and a site's is that within a sphere whose radius is about 0.4 of its atom's shortest bond.", "A label such as F3 counts that element's sites, in the structure's order.", "In our tests on five chlorides and bromides, the gap in r²SCAN with a U was up to 1.5 eV too narrow. We have tested no fluoride, whose gap may be several eV too narrow.", "With a U, an order of the d orbitals can distort a crystal far more than it really does."], "caution": "Some of these results are doubtful; see the notes after them.", "values": {"magnetic_order": "antiferromagnetic", "kind_of_order_is_decided_in_this_method": true, "net_moment_μB_per_formula_unit": 0.0, "site_moments_μB": {"Cu": [0.78, -0.78], "F3": [0.05, -0.05]}, "list_of_orders": [{"order": "the ground state's order (spins opposed in all of the Cu–Cu pairs at 5.90 Å, half at 6.15 Å and all at 7.45 Å)", "energy_meV_per_magnetic_atom": -1.0}, {"order": "spins opposed in all of the Cu–Cu pairs at 5.90 Å, half at 6.15 Å and none at 7.45 Å", "energy_meV_per_magnetic_atom": -1.0}, {"order": "spins opposed in none of the Cu–Cu pairs at 5.90 Å, all at 6.15 Å and all at 7.45 Å", "energy_meV_per_magnetic_atom": -0.4}, {"order": "spins opposed in none of the Cu–Cu pairs at 5.90 Å, all at 6.15 Å and none at 7.45 Å", "energy_meV_per_magnetic_atom": -0.4}, {"order": "parallel spins", "energy_meV_per_magnetic_atom": 0}]}, "structure": {"cell": {"a": 10.787, "b": 5.899, "c": 7.454, "beta": 94.45}, "sites": [["Cs", "2a", 0, 0, 0], ["Cs", "4i", 0.3324, 0, 0.6558], ["Cu", "2c", 0, 0, 0.5], ["Zn", "4i", 0.3463, 0, 0.1476], ["F", "2b", 0, 0.5, 0], ["F", "4e", 0.25, 0.25, 0], ["F", "4i", 0.135, 0, 0.3603], ["F", "8j", 0.0914, 0.2624, 0.6807]], "relaxed_in": "r²SCAN+U (U = 3 eV on Cu)", "starting_structure": "a calculated one from the Alexandria database"}, "ground_state": {"method": "r²SCAN+U", "program": "dft", "energy_above_hull_meV_per_atom": 43}, "notes_on_the_results": {"notes": ["By their coarse meshes of k-points, the list's energies can be several meV off.", "The crystal's relaxation began in space group P-3m1 with 15 atoms in the primitive cell, and didn't keep that symmetry.", "Spins are opposed in all of the Cu–Cu pairs at 5.90 Å and in half at 6.15 Å. The spins form alternating (1 1 −1) layers, 4.3 Å apart.", "This is the lowest state found from seven collinear starts. The list's distances and energies, per Cu, are from rougher runs with fewer k-points, on the structure relaxed from parallel spins. With the full k-points, and relaxed only where that promised a gain, this state lies 1.0 meV per Cu below parallel spins. Relaxing this order promised next to no gain, so its structure is the one to which the parallel start relaxed. The list leaves out further states, from 0.0 up.", "The electrons with a U may settle in several states, and this is the lowest that a search found in this cell. The orbitals with a U have less symmetry than the starting structure, and the atoms were free to follow. A run that starts from free atoms' orbitals, with high parallel spins, ends instead in a metal. That lies 31 meV per atom above the lowest state that a search of the orbitals finds, with both on a starting guess that a learned potential had relaxed and DFT hadn't."]}}